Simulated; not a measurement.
{"material": "amorphous Ta₂O₅ on Si₃Ge", "family": "amorphous insulators on silicon, germanium and other cubic channels", "design": {"channel": "Si3Ge", "host": "Ta", "guest": null, "share": 0.2, "nitrogen": 0}, "what": "one periodic stack of amorphous Ta₂O₅ and Si₃Ge(001), with two interfaces", "formula": "Ta32Ge24O96Si64", "method": "A stack is periodic, with two abrupt interfaces on Si₃Ge(001), and has no native oxide, interlayer, hydrogen or fixed charge. The insulator has just enough extra anions to take the electrons of the faces' cut bonds. The channel is an unstrained, ordered cell of eight atoms, and not a random alloy. The insulator was melted and quenched between the faces by the learned potential PET-MAD, with every mass set to 25 u, under restraints that keep the channel whole, its back bonds free of anions, the anions apart and the film unpolarised. Then r²SCAN relaxed it for up to about eight steps at one k-point, with the channel's inner planes held, and lined up the two sides by the potentials at their atoms. The insulator's edges are medians over 6 cells of the glass alone, which PET-MAD quenched and r²SCAN relaxed. They are from PBE0 with 1/ε∞ of exact exchange, in one snapshot of PET-MAD's zero-point and 300 K vibrations. The channel's edges are HSE06's at r²SCAN's lattice, with the valence edge raised as spin–orbit coupling raises r²SCAN's. The code is our DFT code, but for the channel's lattice and spin–orbit shift and the glass's ε∞, which are VASP's.", "check_against_measurements": {"summary": "This method failed its check, against internal photoemission from one group on 12 channels and photoemission from seven groups on silicon. Between channels, a change in the insulator's conduction edge over the channel's valence edge was 0.68 eV off (root mean square), where 0.5 was allowed and predicting no change gives 0.70. A change of insulator was 0.69 eV off for electrons, against 0.64, and 0.87 for holes, against 0.92. Without silica, both were about twice as far off as predicting no change. Against internal photoemission, the conduction edges of insulators other than silica lay 0.5 eV too low on silicon, on average, and 0.5 eV too high on germanium. Barriers for holes were 0.7 eV too high on average, and Al₂O₃'s and HfO₂'s on silicon 0.9 to 2.3 eV too high. Nine of the alloy channels weren't compared, SiGe among them. The channel's gap, which the barrier for electrons subtracts, is unchecked, as are the density, the permittivity and the bonds.", "properties": {}}, "caveats": ["The potential feels no long-range field, and it sets where the ions near the interface end up, and so the interface's dipole. Melting eight pairs again in r²SCAN moved their mean barriers by up to 0.7 eV, and the standard errors leave that out.", "A stack has a gap if r²SCAN gives it over 0.3 eV at its one k-point. The others are averaged in, and the mean is unsound if they are the majority.", "By our own rule, a cell is partly crystallised if its cations' strongest Bragg peak is over half a perfect crystal's. Glassy ones have 0.15 to 0.4 of it, and some lie between.", "The hybrid's gaps of these glasses can miss those of real films by about 2 eV either way. Silica's is 9.9 eV against a measured 8.9 (Afanas'ev and Stesmans, 2000)."], "against_photoemission": "This very pair wasn't compared. In the check's Ta₂O₅ on Si, the barrier for holes is 0.53 eV above one group's measured value. This design may miss by another amount.", "this_stack": {"electron_barrier_ev": 1.046, "hole_barrier_ev": 3.717, "r2scan_gap_at_one_k_point_ev": 1.094}, "mean_of_all_stacks": {"electron_barrier_ev": 0.82, "hole_barrier_ev": 3.944, "percent_with_a_gap": 90.0}, "partly_crystallised": false, "strongest_bragg_peak_of_the_cations": 0.307, "mean_atom_of_the_channel_faces": {"bonds_to_insulator_anions": 2.125, "bonds_to_insulator_cations": 0.0, "bonds_along_the_face": 0.0, "share_with_under_four_bonds": 0.0}, "largest_force_left_ev_angstrom": 0.289, "quench_ps": 13.8, "structure_from_learned_potential": {"lattice_angstrom": [[10.99, 0.0, 0.0], [0.0, 10.99, 0.0], [0.0, 0.0, 31.204]], "sites_fractional": [["Si", 0.9594, 0.9745, 0.4431], ["Si", 0.2783, 0.2662, 0.4371], ["Si", 0.035, 0.5254, 0.4528], ["Si", 0.245, 0.7231, 0.4359], ["Si", 0.5204, 0.0201, 0.4394], ["Si", 0.719, 0.2315, 0.4429], ["Si", 0.4672, 0.4792, 0.4317], ["Si", 0.7607, 0.7629, 0.4448], ["Ge", 0.1162, 0.3716, 0.402], ["Si", 0.3806, 0.1241, 0.3946], ["Ge", 0.1194, 0.8736, 0.4015], ["Si", 0.3695, 0.6202, 0.3884], ["Ge", 0.6223, 0.3713, 0.3958], ["Si", 0.8679, 0.1261, 0.3996], ["Ge", 0.6227, 0.8682, 0.3981], ["Si", 0.8815, 0.6233, 0.4044], ["Si", 0.9955, 0.2474, 0.3549], ["Ge", 0.2467, 0.998, 0.3538], ["Si", 0.9982, 0.7471, 0.3548], ["Ge", 0.2393, 0.4907, 0.3504], ["Si", 0.4999, 0.2482, 0.3504], ["Ge", 0.7478, 0.9992, 0.3527], ["Si", 0.4999, 0.7495, 0.3513], ["Ge", 0.7559, 0.503, 0.3552], ["Si", 0.1236, 0.1264, 0.3082], ["Si", 0.3764, 0.3736, 0.3082], ["Si", 0.1236, 0.6264, 0.3082], ["Si", 0.3764, 0.8736, 0.3082], ["Si", 0.6236, 0.1264, 0.3082], ["Si", 0.8764, 0.3736, 0.3082], ["Si", 0.6236, 0.6264, 0.3082], ["Si", 0.8764, 0.8736, 0.3082], ["Si", 0.9986, 0.0014, 0.2651], ["Si", 0.2514, 0.2486, 0.2651], ["Si", 0.9986, 0.5014, 0.2651], ["Si", 0.2514, 0.7486, 0.2651], ["Si", 0.4986, 0.0014, 0.2651], ["Si", 0.7514, 0.2486, 0.2651], ["Si", 0.4986, 0.5014, 0.2651], ["Si", 0.7514, 0.7486, 0.2651], ["Ge", 0.1236, 0.3736, 0.2211], ["Si", 0.3764, 0.1264, 0.2211], ["Ge", 0.1236, 0.8736, 0.2211], ["Si", 0.3764, 0.6264, 0.2211], ["Ge", 0.6236, 0.3736, 0.2211], ["Si", 0.8764, 0.1264, 0.2211], ["Ge", 0.6236, 0.8736, 0.2211], ["Si", 0.8764, 0.6264, 0.2211], ["Si", 0.9986, 0.2486, 0.1761], ["Ge", 0.2514, 0.0014, 0.1761], ["Si", 0.9986, 0.7486, 0.1761], ["Ge", 0.2514, 0.5014, 0.1761], ["Si", 0.4986, 0.2486, 0.1761], ["Ge", 0.7514, 0.0014, 0.1761], ["Si", 0.4986, 0.7486, 0.1761], ["Ge", 0.7514, 0.5014, 0.1761], ["Si", 0.1236, 0.1264, 0.1321], ["Si", 0.3764, 0.3736, 0.1321], ["Si", 0.1236, 0.6264, 0.1321], ["Si", 0.3764, 0.8736, 0.1321], ["Si", 0.6236, 0.1264, 0.1321], ["Si", 0.8764, 0.3736, 0.1321], ["Si", 0.6236, 0.6264, 0.1321], ["Si", 0.8764, 0.8736, 0.1321], ["Si", 0.0, 0.9974, 0.0876], ["Si", 0.2471, 0.2566, 0.0888], ["Si", 0.9939, 0.5052, 0.0869], ["Si", 0.2509, 0.7524, 0.0873], ["Si", 0.4956, 0.0002, 0.0905], ["Si", 0.7553, 0.25, 0.0886], ["Si", 0.4945, 0.5036, 0.0881], ["Si", 0.748, 0.7513, 0.0867], ["Ge", 0.1161, 0.3755, 0.0422], ["Si", 0.3732, 0.1286, 0.0487], ["Ge", 0.1103, 0.8593, 0.0411], ["Si", 0.3772, 0.6324, 0.0418], ["Ge", 0.6246, 0.3761, 0.0465], ["Si", 0.8767, 0.1247, 0.0436], ["Ge", 0.5996, 0.8628, 0.0448], ["Si", 0.8791, 0.6357, 0.0401], ["Si", 0.0219, 0.2235, 0.9987], ["Ge", 0.2357, 0.015, 0.0033], ["Si", 0.9913, 0.7336, 0.9794], ["Ge", 0.2163, 0.537, 0.9975], ["Si", 0.5168, 0.2299, 0.0071], ["Ge", 0.7154, 0.0148, 0.0058], ["Si", 0.5009, 0.7253, 0.985], ["Ge", 0.73, 0.5152, 0.9963], ["O", 0.453, 0.591, 0.7346], ["O", 0.9793, 0.8232, 0.6897], ["Ta", 0.316, 0.0742, 0.6139], ["O", 0.7655, 0.1768, 0.9208], ["O", 0.0632, 0.5904, 0.7877], ["O", 0.7432, 0.2949, 0.4907], ["O", 0.2255, 0.9581, 0.5], ["O", 0.8179, 0.3231, 0.6658], ["O", 0.0034, 0.4537, 0.6868], ["Ta", 0.4626, 0.2867, 0.7708], ["O", 0.7664, 0.29, 0.8528], ["O", 0.8658, 0.6143, 0.7276], ["O", 0.2429, 0.7621, 0.5522], ["Ta", 0.4087, 0.8994, 0.9107], ["O", 0.2434, 0.2021, 0.4825], ["O", 0.7451, 0.2107, 0.5849], ["Ta", 0.8571, 0.3316, 0.9106], ["O", 0.4322, 0.987, 0.6492], ["Ta", 0.3712, 0.8689, 0.521], ["O", 0.1384, 0.0625, 0.8981], ["O", 0.0222, 0.0354, 0.7239], ["Ta", 0.4572, 0.8289, 0.6747], ["O", 0.4683, 0.9688, 0.4839], ["O", 0.6588, 0.0972, 0.8253], ["O", 0.0044, 0.7384, 0.8788], ["O", 0.6703, 0.6656, 0.887], ["O", 0.3717, 0.7232, 0.9536], ["O", 0.3717, 0.3767, 0.4492], ["O", 0.0458, 0.2539, 0.5268], ["Ta", 0.4042, 0.4045, 0.5893], ["O", 0.5774, 0.6766, 0.8036], ["O", 0.2908, 0.4997, 0.9458], ["O", 0.9304, 0.0911, 0.6373], ["O", 0.8477, 0.6448, 0.8201], ["Ta", 0.6364, 0.1486, 0.8832], ["O", 0.8746, 0.3871, 0.5716], ["O", 0.8594, 0.8708, 0.4566], ["Ta", 0.1442, 0.2127, 0.8635], ["O", 0.2071, 0.443, 0.7345], ["O", 0.3809, 0.4232, 0.7957], ["Ta", 0.3422, 0.0311, 0.8021], ["O", 0.1303, 0.1313, 0.9847], ["O", 0.9303, 0.4762, 0.8817], ["O", 0.2268, 0.8135, 0.8985], ["Ta", 0.0354, 0.9824, 0.6664], ["O", 0.6251, 0.6381, 0.976], ["O", 0.6733, 0.4859, 0.7011], ["O", 0.5091, 0.7747, 0.5417], ["O", 0.9894, 0.8332, 0.7742], ["O", 0.3262, 0.9778, 0.9558], ["O", 0.9611, 0.2938, 0.9583], ["Ta", 0.5724, 0.6241, 0.5232], ["Ta", 0.0034, 0.7121, 0.7345], ["Ta", 0.1808, 0.7439, 0.606], ["Ta", 0.7779, 0.2192, 0.7955], ["O", 0.4275, 0.7512, 0.8745], ["Ta", 0.3989, 0.3694, 0.9163], ["O", 0.6231, 0.1219, 0.4524], ["O", 0.6962, 0.7083, 0.4872], ["O", 0.104, 0.6365, 0.9708], ["Ta", 0.3143, 0.641, 0.8994], ["O", 0.6071, 0.1292, 0.9859], ["O", 0.2318, 0.4109, 0.5643], ["Ta", 0.0442, 0.9998, 0.7858], ["O", 0.3787, 0.9817, 0.568], ["O", 0.5178, 0.5461, 0.4743], ["O", 0.8473, 0.3547, 0.7601], ["Ta", 0.7029, 0.3427, 0.5469], ["O", 0.7157, 0.8733, 0.7911], ["O", 0.0094, 0.9466, 0.8432], ["O", 0.8661, 0.6999, 0.9503], ["O", 0.9988, 0.0406, 0.4879], ["Ta", 0.508, 0.5009, 0.6839], ["Ta", 0.6159, 0.9836, 0.7613], ["Ta", 0.2214, 0.4865, 0.7929], ["O", 0.9221, 0.1298, 0.7961], ["O", 0.7643, 0.8658, 0.8767], ["Ta", 0.4317, 0.7172, 0.774], ["O", 0.7613, 0.4342, 0.9467], ["O", 0.3689, 0.8079, 0.7236], ["O", 0.5225, 0.6742, 0.6608], ["O", 0.7202, 0.1134, 0.7476], ["O", 0.2965, 0.6545, 0.7994], ["Ta", 0.1433, 0.0977, 0.5154], ["O", 0.3698, 0.1994, 0.8167], ["O", 0.0208, 0.8645, 0.9525], ["O", 0.1427, 0.6266, 0.4528], ["O", 0.554, 0.8293, 0.9465], ["O", 0.4496, 0.3151, 0.9706], ["O", 0.3212, 0.4762, 0.6509], ["O", 0.467, 0.1013, 0.757], ["O", 0.1523, 0.6596, 0.7051], ["O", 0.6186, 0.3132, 0.7849], ["O", 0.1492, 0.3628, 0.8249], ["Ta", 0.08, 0.9003, 0.8966], ["O", 0.3396, 0.7586, 0.473], ["Ta", 0.8875, 0.254, 0.6185], ["O", 0.9901, 0.2468, 0.8779], ["O", 0.0727, 0.8699, 0.6164], ["Ta", 0.7149, 0.7392, 0.8338], ["O", 0.5334, 0.3263, 0.5524], ["O", 0.3669, 0.2328, 0.6091], ["O", 0.0484, 0.316, 0.6134], ["O", 0.3113, 0.7794, 0.6395], ["O", 0.2148, 0.9447, 0.7737], ["Ta", 0.0618, 0.3942, 0.5555], ["Ta", 0.1644, 0.5098, 0.6777], ["O", 0.6894, 0.5183, 0.5478], ["O", 0.1166, 0.5869, 0.6204], ["O", 0.3478, 0.9831, 0.8592], ["Ta", 0.7281, 0.7865, 0.9288], ["O", 0.5256, 0.2781, 0.8889], ["O", 0.1909, 0.0475, 0.658], ["O", 0.1801, 0.5778, 0.8647], ["O", 0.4433, 0.5464, 0.5581], ["O", 0.5422, 0.0186, 0.9011], ["O", 0.4671, 0.8976, 0.7911], ["O", 0.5921, 0.8965, 0.7103], ["O", 0.4251, 0.5123, 0.8829], ["O", 0.4569, 0.3518, 0.7144], ["Ta", 0.002, 0.5978, 0.8491], ["O", 0.2644, 0.2816, 0.9013], ["Ta", 0.8386, 0.4461, 0.7112], ["O", 0.7679, 0.9309, 0.961], ["O", 0.1621, 0.1176, 0.8129], ["O", 0.0207, 0.4911, 0.5037], ["O", 0.5354, 0.4294, 0.629], ["O", 0.1726, 0.0907, 0.5739]]}, "structure_after_r2scan": {"lattice_angstrom": [[10.99, 0.0, 0.0], [0.0, 10.99, 0.0], [0.0, 0.0, 31.204]], "sites_fractional": [["Si", 0.9707, 0.9816, 0.4429], ["Si", 0.2854, 0.2739, 0.4399], ["Si", 0.0472, 0.5226, 0.4521], ["Si", 0.2458, 0.7249, 0.4337], ["Si", 0.534, 0.0254, 0.4404], ["Si", 0.7335, 0.2314, 0.4411], ["Si", 0.4739, 0.4809, 0.4302], ["Si", 0.7765, 0.769, 0.4438], ["Ge", 0.1249, 0.3709, 0.4019], ["Si", 0.3861, 0.1271, 0.3982], ["Ge", 0.1242, 0.8775, 0.401], ["Si", 0.373, 0.6209, 0.3879], ["Ge", 0.628, 0.3705, 0.3959], ["Si", 0.8766, 0.1265, 0.3983], ["Ge", 0.6284, 0.8692, 0.3992], ["Si", 0.8893, 0.6227, 0.4052], ["Si", 0.9999, 0.25, 0.354], ["Ge", 0.2523, 0.0029, 0.3542], ["Si", 0.0012, 0.7487, 0.3547], ["Ge", 0.2422, 0.4929, 0.3498], ["Si", 0.5014, 0.2486, 0.351], ["Ge", 0.7505, 0.0006, 0.3524], ["Si", 0.5028, 0.7519, 0.3512], ["Ge", 0.759, 0.5055, 0.3549], ["Si", 0.1236, 0.1264, 0.3082], ["Si", 0.3764, 0.3736, 0.3082], ["Si", 0.1236, 0.6264, 0.3082], ["Si", 0.3764, 0.8736, 0.3082], ["Si", 0.6236, 0.1264, 0.3082], ["Si", 0.8764, 0.3736, 0.3082], ["Si", 0.6236, 0.6264, 0.3082], ["Si", 0.8764, 0.8736, 0.3082], ["Si", 0.9986, 0.0014, 0.2651], ["Si", 0.2514, 0.2486, 0.2651], ["Si", 0.9986, 0.5014, 0.2651], ["Si", 0.2514, 0.7486, 0.2651], ["Si", 0.4986, 0.0014, 0.2651], ["Si", 0.7514, 0.2486, 0.2651], ["Si", 0.4986, 0.5014, 0.2651], ["Si", 0.7514, 0.7486, 0.2651], ["Ge", 0.1236, 0.3736, 0.2211], ["Si", 0.3764, 0.1264, 0.2211], ["Ge", 0.1236, 0.8736, 0.2211], ["Si", 0.3764, 0.6264, 0.2211], ["Ge", 0.6236, 0.3736, 0.2211], ["Si", 0.8764, 0.1264, 0.2211], ["Ge", 0.6236, 0.8736, 0.2211], ["Si", 0.8764, 0.6264, 0.2211], ["Si", 0.9986, 0.2486, 0.1761], ["Ge", 0.2514, 0.0014, 0.1761], ["Si", 0.9986, 0.7486, 0.1761], ["Ge", 0.2514, 0.5014, 0.1761], ["Si", 0.4986, 0.2486, 0.1761], ["Ge", 0.7514, 0.0014, 0.1761], ["Si", 0.4986, 0.7486, 0.1761], ["Ge", 0.7514, 0.5014, 0.1761], ["Si", 0.1236, 0.1264, 0.1321], ["Si", 0.3764, 0.3736, 0.1321], ["Si", 0.1236, 0.6264, 0.1321], ["Si", 0.3764, 0.8736, 0.1321], ["Si", 0.6236, 0.1264, 0.1321], ["Si", 0.8764, 0.3736, 0.1321], ["Si", 0.6236, 0.6264, 0.1321], ["Si", 0.8764, 0.8736, 0.1321], ["Si", 0.0001, 0.9973, 0.0877], ["Si", 0.2472, 0.256, 0.0891], ["Si", 0.9945, 0.5032, 0.0875], ["Si", 0.2505, 0.7525, 0.0873], ["Si", 0.4959, 0.9991, 0.0906], ["Si", 0.7544, 0.2511, 0.0885], ["Si", 0.4951, 0.5024, 0.0884], ["Si", 0.7478, 0.7496, 0.087], ["Ge", 0.1164, 0.374, 0.042], ["Si", 0.3728, 0.1273, 0.0492], ["Ge", 0.1114, 0.8606, 0.0404], ["Si", 0.3777, 0.6311, 0.0424], ["Ge", 0.6224, 0.3747, 0.0457], ["Si", 0.8768, 0.1249, 0.0439], ["Ge", 0.6015, 0.8632, 0.0443], ["Si", 0.8782, 0.6314, 0.041], ["Si", 0.0222, 0.2213, 0.9994], ["Ge", 0.2361, 0.0157, 0.0041], ["Si", 0.9954, 0.7338, 0.9843], ["Ge", 0.2177, 0.5354, 0.9997], ["Si", 0.5144, 0.2271, 0.0074], ["Ge", 0.7174, 0.016, 0.0066], ["Si", 0.5025, 0.727, 0.9878], ["Ge", 0.7308, 0.5133, 0.997], ["O", 0.465, 0.5801, 0.7366], ["O", 0.9508, 0.8185, 0.6829], ["Ta", 0.3313, 0.0599, 0.6143], ["O", 0.7612, 0.1739, 0.9213], ["O", 0.054, 0.5721, 0.7887], ["O", 0.7819, 0.2952, 0.4872], ["O", 0.2464, 0.9805, 0.5011], ["O", 0.8475, 0.3239, 0.6692], ["O", 0.969, 0.5147, 0.6894], ["Ta", 0.4562, 0.2732, 0.769], ["O", 0.7663, 0.277, 0.852], ["O", 0.8256, 0.6213, 0.735], ["O", 0.2471, 0.7677, 0.5497], ["Ta", 0.4075, 0.8929, 0.9122], ["O", 0.2338, 0.2246, 0.4863], ["O", 0.7883, 0.2235, 0.585], ["Ta", 0.8559, 0.3247, 0.9111], ["O", 0.4455, 0.9792, 0.6517], ["Ta", 0.3817, 0.8693, 0.5187], ["O", 0.1311, 0.0533, 0.895], ["O", 0.0272, 0.0184, 0.7214], ["Ta", 0.4592, 0.8174, 0.6755], ["O", 0.4868, 0.9692, 0.4854], ["O", 0.6528, 0.0894, 0.8246], ["O", 0.9994, 0.731, 0.8803], ["O", 0.6683, 0.6604, 0.8902], ["O", 0.3734, 0.7238, 0.9548], ["O", 0.3795, 0.3846, 0.4532], ["O", 0.0583, 0.254, 0.5489], ["Ta", 0.4386, 0.3761, 0.5762], ["O", 0.5697, 0.669, 0.8067], ["O", 0.2912, 0.4952, 0.9476], ["O", 0.9613, 0.1025, 0.636], ["O", 0.8434, 0.6382, 0.8235], ["Ta", 0.6341, 0.144, 0.8825], ["O", 0.9075, 0.4097, 0.5774], ["O", 0.8711, 0.8787, 0.4572], ["Ta", 0.1419, 0.2021, 0.8611], ["O", 0.1703, 0.4208, 0.7277], ["O", 0.3654, 0.41, 0.7885], ["Ta", 0.3357, 0.0216, 0.8026], ["O", 0.1295, 0.129, 0.9843], ["O", 0.9294, 0.4676, 0.8816], ["O", 0.2244, 0.8077, 0.9005], ["Ta", 0.0426, 0.9744, 0.6638], ["O", 0.627, 0.6385, 0.9769], ["O", 0.6622, 0.4678, 0.694], ["O", 0.5136, 0.7628, 0.5386], ["O", 0.9991, 0.8105, 0.766], ["O", 0.3248, 0.976, 0.9559], ["O", 0.9613, 0.2888, 0.958], ["Ta", 0.5943, 0.6235, 0.519], ["Ta", 0.9796, 0.6974, 0.7222], ["Ta", 0.188, 0.7377, 0.6029], ["Ta", 0.7761, 0.2084, 0.7939], ["O", 0.424, 0.7454, 0.8754], ["Ta", 0.3936, 0.362, 0.9159], ["O", 0.636, 0.1267, 0.4553], ["O", 0.7184, 0.7158, 0.4881], ["O", 0.1068, 0.6347, 0.9731], ["Ta", 0.3112, 0.6345, 0.9019], ["O", 0.6057, 0.1267, 0.9866], ["O", 0.261, 0.4003, 0.563], ["Ta", 0.0422, 0.9768, 0.784], ["O", 0.3951, 0.966, 0.5701], ["O", 0.5413, 0.5603, 0.4674], ["O", 0.8376, 0.3493, 0.7611], ["Ta", 0.7489, 0.3461, 0.5438], ["O", 0.7119, 0.8658, 0.7935], ["O", 0.009, 0.9281, 0.8403], ["O", 0.8675, 0.7016, 0.9541], ["O", 0.0106, 0.0505, 0.488], ["Ta", 0.4886, 0.494, 0.6838], ["Ta", 0.6124, 0.9718, 0.763], ["Ta", 0.2034, 0.4696, 0.7847], ["O", 0.9161, 0.1126, 0.7935], ["O", 0.7624, 0.8586, 0.8783], ["Ta", 0.4263, 0.7054, 0.7756], ["O", 0.7623, 0.4302, 0.9472], ["O", 0.3668, 0.7907, 0.7233], ["O", 0.5232, 0.6642, 0.6607], ["O", 0.7119, 0.1038, 0.7469], ["O", 0.2873, 0.6333, 0.7954], ["Ta", 0.1486, 0.1067, 0.519], ["O", 0.3602, 0.1924, 0.8163], ["O", 0.022, 0.8615, 0.9533], ["O", 0.1488, 0.6297, 0.4549], ["O", 0.5535, 0.83, 0.9485], ["O", 0.4437, 0.3072, 0.9702], ["O", 0.314, 0.4992, 0.6635], ["O", 0.4598, 0.0895, 0.7573], ["O", 0.1379, 0.6567, 0.6938], ["O", 0.6094, 0.3032, 0.7853], ["O", 0.143, 0.354, 0.822], ["Ta", 0.0757, 0.8882, 0.8969], ["O", 0.3392, 0.7697, 0.4704], ["Ta", 0.9229, 0.2684, 0.6216], ["O", 0.9903, 0.2406, 0.8772], ["O", 0.074, 0.8556, 0.6153], ["Ta", 0.71, 0.73, 0.8368], ["O", 0.5809, 0.3084, 0.5476], ["O", 0.3891, 0.2151, 0.6033], ["O", 0.08, 0.358, 0.6302], ["O", 0.317, 0.777, 0.6369], ["O", 0.2125, 0.9252, 0.7757], ["Ta", 0.09, 0.4172, 0.5603], ["Ta", 0.1459, 0.4943, 0.6707], ["O", 0.714, 0.5158, 0.544], ["O", 0.1229, 0.573, 0.606], ["O", 0.3448, 0.9755, 0.8594], ["Ta", 0.729, 0.7834, 0.9319], ["O", 0.5218, 0.2716, 0.8885], ["O", 0.2037, 0.0262, 0.6589], ["O", 0.1751, 0.578, 0.869], ["O", 0.4696, 0.5237, 0.5476], ["O", 0.5402, 0.0131, 0.9006], ["O", 0.4611, 0.8867, 0.7914], ["O", 0.5916, 0.8807, 0.7128], ["O", 0.4181, 0.5052, 0.883], ["O", 0.4519, 0.3384, 0.7119], ["Ta", 0.0012, 0.5896, 0.8494], ["O", 0.2592, 0.2751, 0.8993], ["Ta", 0.8186, 0.4547, 0.7146], ["O", 0.7677, 0.9317, 0.9612], ["O", 0.1559, 0.1061, 0.8095], ["O", 0.0471, 0.4792, 0.5042], ["O", 0.5115, 0.4244, 0.6256], ["O", 0.1866, 0.0737, 0.5766]]}, "definitions": "The barrier for holes is the channel's valence edge less the insulator's, and that for electrons is the insulator's conduction edge less the channel's. By our own rule, the glass's valence edge passes over one filled level for every 20 anions, which in oxides usually puts it 0.2 to 0.7 eV under the highest, and with nitrogen can put it further. Its conduction edge passes over up to as many empty levels that are spread over fewer than ten atoms.", "run_times": ["r²SCAN and HSE06 on the channel's crystal in our DFT code (8 atoms): 120 s on 16 vCPUs (Intel Xeon).", "melt, quench and vibrations of the glass with PET-MAD, 6 runs (98 atoms): 900 to 1,981 s each on 4 vCPUs (AMD EPYC, Intel Xeon).", "r²SCAN relaxation of the glass in our DFT code, 6 runs (98 atoms): 135 to 507 s each on 16 vCPUs (AMD EPYC, Intel Xeon).", "levels of the glass in our DFT code, once with HSE06 and twice with dielectric-dependent PBE0, 6 runs (98 atoms): 205 to 414 s each on 16 vCPUs (AMD EPYC).", "melt and quench of the insulator on the channel with PET-MAD, 10 runs (216 atoms): 1,011 to 1,139 s each on 16 vCPUs (AMD EPYC).", "r²SCAN relaxation of the stack in our DFT code, 10 runs (216 atoms): 142 to 474 s each on 16 vCPUs (AMD EPYC, Intel Xeon)."]}